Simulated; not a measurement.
{"formula": "CaAgPaS4", "space_group": "Imma", "property": "spin–orbit splittings at the band edges", "method": {"name": "r²SCAN with spin–orbit coupling", "program": "dft", "known_error": "In our tests on 11 semiconductors with no atom heavier than tellurium, r²SCAN's split-off energies were typically 5% under the measured ones (in Carrier and Wei, arXiv:cond-mat/0403409), while its gaps are usually too narrow, and its spin splittings have had only one test against measurement (Sakano et al., arXiv:1205.3005)."}, "notes": ["The bands, and so the gap, were made self-consistent with spin–orbit coupling, with no atom moved.", "The crystal has an inversion, which with time reversal keeps every level twofold, so no band's spins are split.", "Coordinates of k are in the reciprocal axes of the conventional cell.", "The remaining notes are on the crystal's structure and ground state.", "Few compounds of Pa have been made, so a missing competing phase is likelier than usual.", "r²SCAN+rVV10 puts Cu's and Ag's filled d levels too high, so such a compound's gap is typically 0.6 to 1.1 eV too narrow, and can close.", "With spin–orbit coupling a gap in r²SCAN+rVV10 is usually too narrow, so it needn't be nearer the real one than the gap without."], "caution": "Some of these results are doubtful; see the notes after them.", "values": {"r²SCAN_gap_without_the_coupling_eV": 1.76, "r²SCAN_gap_with_the_coupling_eV": 1.58, "valence_top_at": "zone-boundary point k = (0, 0.5, 0.5)", "conduction_bottom_at": "Γ", "valence_spin_splitting_meV": 0, "valence_spin_splitting_coefficient_α_eV_Å": 0, "conduction_spin_splitting_meV": 0, "conduction_spin_splitting_coefficient_α_eV_Å": 0}, "structure": {"cell": {"a": 7.762, "b": 8.136, "c": 11.2}, "sites": [["Ag", "4e", 0, 0.25, 0.6397], ["Ca", "4c", 0.25, 0.25, 0.25], ["Pa", "4a", 0, 0, 0], ["S", "8h", 0, 0.0062, 0.2302], ["S", "8i", 0.2285, 0.25, 0.9982]], "relaxed_in": "r²SCAN+rVV10", "starting_structure": "a calculated one from the Alexandria database"}, "ground_state": {"method": "r²SCAN+rVV10", "program": "dft", "energy_above_hull_meV_per_atom": 40, "magnetic_order": "none"}, "notes_on_the_results": {"notes": ["Without the coupling, the conduction edge at Γ has three levels within 221 meV. With it, the second pair of levels there lies 178 meV higher than the first, and the third 467 meV higher. The closest fit to one threefold level has a split-off energy of 345 meV, with the reverse of the coupling's sign in p orbitals. That doesn't count as a value, since they may be unrelated f levels of Pa.", "Without the coupling, the valence edge isn't a threefold level that lies clear of the other bands, so it gets no split-off energy."]}, "run_times": {"this_property": ["r²SCAN single point, 2 runs (14 atoms): 10 s (3×3×3 k-mesh) and 24 s (5×5×5 k-mesh) on 4 vCPUs (Intel Xeon).", "r²SCAN single point with band energies, 2 runs (14 atoms, 3×3×3 k-mesh): 10 s (bands at 44 k-points) and 19 s (bands at 54 k-points) on 16 vCPUs.", "r²SCAN+SOC single point with band energies (14 atoms, 3×3×3 k-mesh, with a search for the band edges over many further k-points): 12 s on 16 vCPUs (AMD EPYC).", "Together these used 13 vCPU-minutes."]}}